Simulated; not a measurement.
{"material": "amorphous SiO₂/largely crystalline HfO₂ with an oxide layer of 50% Bi and 50% Sn, at 3.6×10¹⁴ cations/cm²", "family": "thinner and thicker dipole layers between amorphous silica and largely crystalline hafnia", "design": {"dopant": "Bi", "codopant": "Sn", "share": 50, "cations": 4}, "added_cations_1e14_per_cm2": {"Bi": 1.81, "Sn": 1.81}, "method": "Learned potentials made this structure. NEP89 quenched the two films, and PET-MAD relaxed them, and then, with every mass set to 25 u, melted the middle of the stack at 5000 K, held it at 3200 K for 4.5 ps, cooled it to 1400 K in 9 ps and then to 100 K, and relaxed it. r²SCAN at 500 eV (PAW, Γ point, dipole correction) then relaxed it for up to 12 steps, towards 0.12 eV/Å. Atoms tagged 0 stayed where the potentials put them, and those tagged 2 moved as one body. The undoped stacks' and crystalline oxides' values were calculated beforehand in the DFT code, with the same PAW files. A threshold shift is the vacuum step of a blank, which is the same stack with a layer of HfO₂, less this stack's. The blank's layer has as many cations as this one. What HSE06 adds to the blank is taken from a blank with eight. No cell was tested for whether bonds still join the silica to the hafnia.", "check_against_measurements": "At this dose the method failed its check. With La, Al and Y, mean shifts from the blank were 0.165 V off, where predicting no shift gives 0.166, though the three came out in the measured order. From the stack with no layer, which wasn't the check's zero, they were 0.05 V off. The measured values were interpolated or scaled from other doses, and the other elements and quantities are unchecked at this one. No measured shift was compared for Bi. No measured shift was compared for Sn.", "limits": "There is no silicon channel, gate metal or fixed charge, and the layer was put at the interface by hand. The potentials have no explicit long-range electrostatics. PET-MAD's energies favour large dipoles more than r²SCAN's do, so it probably exaggerates differences between layers. The slab's free faces can set its gap. The melt's height is fixed by an assumed volume for each oxide, which the added thickness mostly repeats.", "note": "This is one small glass. Its step scatters from glass to glass by 0.6 to 1.2 V, depending on the layer, so only the mean of many is a prediction. A state's shares are as the DFT code divides it among the atoms, and another division would give other shares.", "zero_of_the_shifts": "The blank only adds HfO₂ to HfO₂, which should shift nothing, yet its vacuum step lies 0.21 ± 0.05 V from that of the stack with no layer, for an unknown cause. So the zero of these shifts is unsure by about that much, and those from the blank were mostly more negative than the measured ones. This layer's mean shift is negative from the blank and positive from the stack with no layer, so the calculation doesn't show which way it moves a threshold.", "threshold_shift_of_all_cells_V": {"mean": -0.192, "standard_error": 0.061, "cells": 123, "mean_from_the_stack_with_no_layer": 0.01}, "r2SCAN": {"vacuum_step_hafnia_less_silica_eV": -2.054, "slab_gap_eV": 3.508, "highest_filled_state_shares": {"O": 0.96, "Si": 0.02, "Hf": 0.01, "Sn": 0.01, "Bi": 0.0}, "lowest_empty_state_shares": {"O": 0.42, "Si": 0.0, "Hf": 0.15, "Sn": 0.0, "Bi": 0.42}, "threshold_shift_V": 0.512, "largest_force_left_eV_per_angstrom": 0.065, "dopants": {"Bi": {"effective_coordination_number": 2.98, "oxygen_bond_angstrom": 2.145, "share_of_its_oxygens_on_Si": 0.29, "share_of_its_oxygens_on_Hf": 0.71}, "Sn": {"effective_coordination_number": 4.79, "oxygen_bond_angstrom": 2.007, "share_of_its_oxygens_on_Si": 0.56, "share_of_its_oxygens_on_Hf": 0.44}}, "Si_O_Si_bridges": 42, "oxygens_on_one_Si": 12, "O_O_bonds": 0}, "structure_from_the_learned_potentials": {"cell_angstrom": [10.5, 10.5, 28.0], "elements": "O Si Si Si O O O Si O O O O O O O Si O O Si Si O O Si O O Si O O Si O Si O Si O Si O O O Si O O O O O Si Si O O O Si O O O O Si O O Si O O O O O Si O Si O Si Si Si O O O O O Hf O Hf O O Hf Hf Hf Hf Hf O O O Hf O O O O Hf O Hf O O O O O O O O O O O O O Hf O Hf Hf O Hf Hf O O O O Hf Hf O O O Hf O O Hf O Hf Hf Hf O O O Hf O O O O Hf O O O Sn O Sn Bi O O O O O Bi", "tags": "11101010011010101100010010001110100001111110111101101010100001010011101011112111111121212122222122121222122212212221111121112221112222112212212111111111111", "positions_angstrom": [[8.279, 8.268, 11.895], [5.977, 10.144, 9.898], [1.329, 8.898, 11.923], [6.634, 8.382, 7.435], [5.324, 4.251, 13.345], [3.826, 2.789, 8.75], [5.948, 9.647, 11.429], [9.465, 2.589, 8.203], [0.504, 2.255, 7.739], [0.192, 2.148, 13.637], [1.647, 6.36, 10.008], [0.215, 10.23, 7.697], [2.758, 9.564, 11.499], [9.564, 5.928, 6.016], [4.378, 10.275, 9.525], [0.152, 10.073, 6.061], [7.513, 3.211, 14.373], [6.826, 6.013, 11.159], [8.408, 1.641, 5.766], [4.251, 2.934, 7.21], [5.741, 6.997, 7.437], [7.843, 10.136, 18.087], [5.97, 5.375, 7.358], [7.142, 5.053, 6.294], [4.364, 5.978, 9.67], [5.689, 0.572, 6.028], [8.088, 7.968, 6.892], [10.138, 7.206, 8.326], [6.52, 3.114, 13.091], [6.482, 9.682, 14.378], [5.766, 5.229, 10.192], [8.391, 1.663, 7.401], [3.829, 3.048, 10.339], [6.766, 9.087, 8.877], [2.854, 0.858, 6.074], [1.548, 0.157, 5.402], [4.211, 0.313, 5.358], [1.629, 0.692, 9.862], [0.144, 7.055, 9.891], [2.973, 5.568, 14.282], [5.188, 3.813, 10.79], [8.59, 0.742, 11.714], [2.632, 4.1, 10.641], [4.683, 4.481, 6.911], [10.428, 0.559, 13.788], [1.807, 6.747, 14.284], [2.833, 1.031, 16.973], [9.124, 2.384, 9.768], [3.076, 2.492, 6.149], [4.378, 5.587, 13.385], [9.489, 6.287, 10.776], [6.43, 4.784, 8.794], [0.471, 8.482, 10.612], [9.149, 4.119, 7.806], [3.009, 5.684, 10.558], [2.651, 0.53, 7.684], [1.6, 7.603, 12.896], [9.586, 7.378, 6.793], [9.504, 0.503, 5.368], [8.792, 3.213, 5.367], [6.974, 1.133, 5.178], [3.635, 1.661, 11.14], [6.045, 9.573, 6.522], [3.123, 0.263, 10.463], [5.433, 1.809, 7.065], [8.686, 4.574, 6.313], [6.736, 1.117, 9.89], [7.933, 1.856, 10.752], [8.24, 6.665, 11.814], [1.196, 0.878, 8.318], [8.971, 1.292, 16.489], [10.424, 8.464, 5.895], [4.781, 2.112, 19.153], [10.248, 6.45, 17.377], [8.571, 5.018, 19.174], [3.023, 6.947, 18.533], [10.134, 1.208, 21.007], [9.977, 8.223, 18.252], [3.916, 9.68, 15.247], [8.245, 7.724, 19.151], [4.805, 7.869, 15.596], [8.25, 3.218, 16.148], [2.087, 9.712, 16.314], [10.088, 1.352, 18.306], [6.634, 4.987, 22.396], [8.252, 5.18, 16.205], [4.886, 8.939, 22.76], [10.179, 3.283, 17.45], [4.886, 7.571, 21.29], [2.135, 7.869, 15.431], [3.13, 3.736, 20.81], [6.634, 6.454, 21.001], [10.138, 3.736, 20.813], [10.134, 4.985, 22.399], [3.132, 1.207, 21.005], [7.894, 10.043, 15.959], [4.881, 3.689, 22.76], [1.387, 8.935, 22.762], [2.976, 9.119, 18.004], [10.133, 6.455, 21.006], [5.25, 10.256, 18.75], [1.386, 3.688, 22.772], [1.383, 0.878, 22.822], [8.384, 0.882, 22.821], [9.103, 8.389, 16.155], [8.38, 6.133, 22.819], [6.641, 3.734, 20.813], [4.885, 0.88, 22.814], [1.968, 5.251, 18.615], [4.885, 2.32, 21.289], [6.642, 8.984, 20.807], [9.185, 6.542, 15.225], [1.384, 7.57, 21.287], [1.383, 6.132, 22.82], [8.385, 7.572, 21.288], [3.294, 0.585, 18.838], [6.246, 0.936, 16.325], [0.929, 0.374, 15.123], [7.419, 3.098, 11.716], [1.19, 7.681, 19.192], [10.134, 10.232, 22.393], [0.002, 4.895, 18.614], [1.412, 1.671, 19.178], [8.936, 10.461, 14.178], [3.136, 6.456, 21.005], [6.636, 10.235, 22.392], [10.136, 8.984, 20.806], [0.321, 10.0, 17.685], [6.533, 1.356, 18.37], [6.785, 3.235, 17.494], [1.383, 2.323, 21.296], [8.386, 2.324, 21.294], [3.133, 10.232, 22.392], [8.389, 3.69, 22.771], [8.374, 1.941, 19.213], [3.483, 1.95, 14.321], [3.133, 4.984, 22.397], [6.638, 1.206, 21.002], [6.406, 8.368, 16.668], [4.886, 6.132, 22.822], [8.388, 8.938, 22.763], [6.47, 8.67, 18.673], [3.133, 8.984, 20.805], [4.946, 7.391, 19.225], [5.966, 1.571, 13.169], [7.49, 9.891, 12.621], [0.512, 10.032, 12.709], [5.011, 0.765, 14.704], [1.736, 2.51, 15.179], [3.708, 6.054, 11.988], [4.044, 6.63, 16.872], [5.243, 6.795, 14.035], [8.437, 6.225, 13.383], [0.461, 5.97, 14.671], [6.626, 4.948, 18.852]]}, "structure_after_r2SCAN": {"cell_angstrom": [10.5, 10.5, 28.0], "elements": "O Si Si Si O O O Si O O O O O O O Si O O Si Si O O Si O O Si O O Si O Si O Si O Si O O O Si O O O O O Si Si O O O Si O O O O Si O O Si O O O O O Si O Si O Si Si Si O O O O O Hf O Hf O O Hf Hf Hf Hf Hf O O O Hf O O O O Hf O Hf O O O O O O O O O O O O O Hf O Hf Hf O Hf Hf O O O O Hf Hf O O O Hf O O Hf O Hf Hf Hf O O O Hf O O O O Hf O O O Sn O Sn Bi O O O O O Bi", "tags": "11101010011010101100010010001110100001111110111101101010100001010011101011112111111121212122222122121222122212212221111121112221112222112212212111111111111", "positions_angstrom": [[8.238, 8.171, 11.939], [5.92, 10.1, 9.878], [1.272, 8.826, 11.938], [6.634, 8.382, 7.435], [5.184, 4.049, 13.335], [3.826, 2.789, 8.75], [5.88, 9.541, 11.387], [9.465, 2.589, 8.203], [0.504, 2.255, 7.739], [0.021, 2.034, 13.716], [1.58, 6.289, 10.005], [0.215, 10.23, 7.697], [2.695, 9.518, 11.522], [9.564, 5.928, 6.016], [4.318, 10.209, 9.519], [0.152, 10.073, 6.061], [7.355, 2.951, 14.367], [6.746, 5.973, 11.147], [8.408, 1.641, 5.766], [4.251, 2.934, 7.21], [5.741, 6.997, 7.437], [7.662, 9.826, 18.04], [5.97, 5.375, 7.358], [7.142, 5.053, 6.294], [4.295, 5.915, 9.648], [5.689, 0.572, 6.028], [8.088, 7.968, 6.892], [10.138, 7.206, 8.326], [6.389, 2.922, 13.064], [6.339, 9.487, 14.3], [5.706, 5.19, 10.17], [8.391, 1.663, 7.401], [3.796, 2.996, 10.335], [6.766, 9.087, 8.877], [2.854, 0.858, 6.074], [1.548, 0.157, 5.402], [4.211, 0.313, 5.358], [1.601, 0.662, 9.864], [0.092, 7.008, 9.888], [2.878, 5.441, 14.239], [5.148, 3.776, 10.78], [8.536, 0.646, 11.686], [2.575, 4.02, 10.631], [4.683, 4.481, 6.911], [10.287, 0.438, 13.819], [1.66, 6.565, 14.224], [2.684, 0.807, 16.911], [9.085, 2.351, 9.766], [3.076, 2.492, 6.149], [4.286, 5.417, 13.345], [9.42, 6.236, 10.742], [6.43, 4.784, 8.794], [0.418, 8.426, 10.626], [9.149, 4.119, 7.806], [2.941, 5.606, 10.532], [2.651, 0.53, 7.684], [1.53, 7.498, 12.88], [9.586, 7.378, 6.793], [9.504, 0.503, 5.368], [8.792, 3.213, 5.367], [6.974, 1.133, 5.178], [3.616, 1.604, 11.131], [6.045, 9.573, 6.522], [3.079, 0.208, 10.472], [5.433, 1.809, 7.065], [8.686, 4.574, 6.313], [6.674, 1.069, 9.89], [7.896, 1.783, 10.732], [8.169, 6.578, 11.785], [1.196, 0.878, 8.318], [8.743, 1.026, 16.488], [10.424, 8.464, 5.895], [4.618, 1.821, 19.084], [10.078, 6.164, 17.292], [8.417, 4.672, 19.054], [2.857, 6.691, 18.424], [9.952, 0.853, 20.939], [9.789, 7.939, 18.186], [3.726, 9.441, 15.147], [8.064, 7.393, 19.08], [4.657, 7.655, 15.506], [8.134, 2.984, 16.111], [1.904, 9.487, 16.256], [9.916, 1.074, 18.247], [6.452, 4.632, 22.328], [8.084, 4.941, 16.12], [4.703, 8.584, 22.692], [10.062, 3.008, 17.383], [4.703, 7.216, 21.222], [1.892, 7.648, 15.434], [2.948, 3.382, 20.742], [6.452, 6.1, 20.933], [9.955, 3.381, 20.745], [9.951, 4.631, 22.33], [2.95, 0.852, 20.936], [7.718, 9.776, 15.9], [4.699, 3.335, 22.692], [1.204, 8.581, 22.694], [2.78, 8.88, 17.944], [9.951, 6.1, 20.937], [5.078, 9.953, 18.716], [1.204, 3.334, 22.704], [1.201, 0.524, 22.754], [8.202, 0.527, 22.753], [8.94, 8.136, 16.091], [8.198, 5.779, 22.751], [6.459, 3.38, 20.744], [4.703, 0.525, 22.746], [1.845, 4.959, 18.478], [4.702, 1.966, 21.221], [6.459, 8.629, 20.738], [9.063, 6.298, 15.173], [1.201, 7.216, 21.219], [1.201, 5.777, 22.751], [8.202, 7.218, 21.22], [3.132, 0.333, 18.766], [6.031, 0.635, 16.289], [0.733, 0.252, 15.194], [7.336, 2.975, 11.73], [0.992, 7.344, 19.116], [9.952, 9.878, 22.325], [-0.122, 4.633, 18.545], [1.244, 1.382, 19.121], [8.798, 10.296, 14.159], [2.954, 6.101, 20.937], [6.454, 9.881, 22.324], [9.954, 8.63, 20.738], [0.13, 9.72, 17.654], [6.369, 1.056, 18.296], [6.636, 2.939, 17.423], [1.201, 1.968, 21.228], [8.204, 1.97, 21.226], [2.951, 9.877, 22.323], [8.207, 3.335, 22.703], [8.203, 1.636, 19.154], [3.333, 1.703, 14.262], [2.951, 4.63, 22.328], [6.455, 0.852, 20.934], [6.238, 8.119, 16.595], [4.704, 5.778, 22.754], [8.205, 8.584, 22.695], [6.291, 8.374, 18.606], [2.951, 8.629, 20.737], [4.776, 7.066, 19.149], [5.832, 1.375, 13.113], [7.406, 9.801, 12.574], [0.452, 9.933, 12.764], [4.859, 0.525, 14.624], [1.65, 2.342, 15.204], [3.642, 5.952, 11.968], [3.873, 6.423, 16.768], [5.199, 6.588, 13.99], [8.337, 6.06, 13.329], [0.335, 5.73, 14.557], [6.46, 4.633, 18.77]]}, "run_times": ["melt and quench of 2 cells with the learned potential PET-MAD, 64 runs (155 atoms): 1,879 to 5,284 s each on 4 vCPUs (AMD EPYC, Intel Xeon).", "r²SCAN relaxation, 128 runs (155 atoms): 81 to 1,087 s each on 16 vCPUs (AMD EPYC, Intel Xeon).", "HSE06 single point, 4 runs (155 atoms): 502 to 830 s each on 16 vCPUs (AMD EPYC, Intel Xeon)."]}